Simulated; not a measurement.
{"formula": "Y3Cu4In7", "space_group": "C2/m", "property": "optical response and colour of a metal", "method": {"name": "r²SCAN", "program": "dft", "known_error": "In our tests on 21 metals, its reflectance near 633 nm missed the measured one by 4 percentage points in the median, but by 19 to 28 in copper, TiN and AuAl₂, and in an earlier test by 38 in VN."}, "notes": ["The spectrum is that of independent particles, without local fields or spin–orbit coupling. The free electrons' damping isn't calculated, but taken as 0.1 eV. The transitions between bands are smeared by 0.1 eV, and their lifetimes, which would smooth peaks and dips, are left out.", "A reflectance is a flat surface's at normal incidence, and the colour is that of its mirror reflection in daylight. They and ε are means over polarisations. The film is free-standing and has that mean ε, and the sunlight is AM1.5G. The sphere is far smaller than the wavelength, and a value for a range is a mean over photon energy. The dip is the lowest clear local minimum from 390 to 750 nm, and its place is only rough.", "r²SCAN puts the filled d bands of Cu too high, so any transitions from them begin too low, in a true metal by some tenths of an eV.", "The lowest plasmon is taken as the first energy at which ε₁ rises through zero with an ε₂ under 2, or under 5 if that zero is sharp. The strongest peak of energy loss can lie far higher. Over 8 eV ε₁ often grazes zero, so the plasmon can be many eV wide, and another zero could have counted. Its energy hasn't been tested against measurement."], "structure": {"cell": {"a": 16.519, "b": 4.431, "c": 10.25, "beta": 128.31}, "sites": [["Y", "2a", 0, 0, 0], ["Y", "4i", 0.3061, 0, 0.3212], ["Cu", "4i", 0.3456, 0, 0.7044], ["Cu", "4i", 0.5021, 0, 0.3022], ["In", "2c", 0, 0, 0.5], ["In", "4i", 0.1399, 0, 0.858], ["In", "4i", 0.1427, 0, 0.4111], ["In", "4i", 0.3515, 0, 0.9595]], "relaxed_in": "r²SCAN", "starting_structure": "a guess, made by putting other elements into another crystal's structure, and relaxing or resizing it with learned potentials"}, "values": {"unscreened_plasma_energy_of_free_electrons_eV": 3.45, "least_unscreened_plasma_energy_over_polarisations_eV": 3.03, "polarisation_of_plasmon_and_onset": "in the direction in which the crystal conducts best", "lowest_plasmon_eV": 12.5, "interband_onset_eV": null, "reflectance_percent": {"450 nm": 51, "550 nm": 54, "633 nm": 59, "650 nm": 60}, "permittivity_at_633_nm": {"ε1": -5.1, "ε2": 20}, "dip_in_reflectance": {"wavelength_nm": 480, "reflectance_percent": 51}, "interband_ε2": {"0.5 eV": 61, "0.75 eV": 51, "1 eV": 45, "1.25 eV": 40, "1.5 eV": 31, "2 eV": 19, "3 eV": 16, "5 eV": 7.3}, "plasmonic_quality_−ε1/ε2_at_633_nm": 0.26, "colour_CIELAB": {"L*": 79, "a*": 3, "b*": 3, "C*": 4}, "sunlight_absorbed_by_an_opaque_piece_percent": 39, "daylight_through_a_10_nm_film_percent": 26, "width_of_hyperbolic_range_eV": 0.0, "absorption_of_a_small_sphere_in_water_um2_per_um3": {"400 to 700 nm": 15, "700 to 1350 nm": 4.3}, "mean_interband_ε2_from_800_to_2500_nm": 45}, "ground_state": {"method": "r²SCAN", "program": "dft", "energy_above_hull_meV_per_atom": 68, "magnetic_order": "none"}, "notes_on_the_results": {"notes": ["The free electrons' plasma energy is 3.45 eV (4.0 along b, 3.2 at 15° from c and 3.0 at 53° from a). The plasmon is given for light polarised in the direction in which the crystal conducts best. That polarisation's ε₁ first rises through zero at 1.08 eV, but with an ε₂ of 32 that is too damped to count as a plasmon. The lowest zero that is sharp, or has little loss, is the plasmon at 12.50 eV.", "For light polarised in the direction in which the crystal conducts best, the ε₂ of the transitions between bands is already over 1 at 0.3 eV, the lowest energy that is looked at, so no onset is given. A clear window, in which it stays under 1 just above the plasmon, is looked for only where the plasmon lies under 5 eV.", "At 633 nm, depending on the polarisation, the reflectance runs from 56 to 60%, a contrast of 4 points.", "The absorption of a small sphere of it in water has no strong, clear peak between 0.5 and 5 eV, but rises to 72 μm² per μm³ by 5 eV. The sphere's plasmon needs ε₁ near −3.5 and a small ε₂.", "From 0.40 eV to 1.40 eV, ε₁ is negative for one polarisation and positive for another, and that is the widest of several such stretches. But to count as hyperbolic it has to be larger in size than ε₂ in both, and no such range is 0.05 eV wide. Within that stretch it comes nearest at 0.61 eV, where ε is −14 + 53i along b and 14 + 54i nearly perpendicular to the bc plane."]}, "run_times": {"this_property": ["r²SCAN single point with independent-particle optics (14 atoms, 240 k-points, 200 bands, k·p interpolation between the k-points): 52 s on 16 vCPUs (AMD EPYC)."]}}